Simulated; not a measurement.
{"property": "segregation of a dopant, solute or vacancy to a planar fault", "host": "Ru", "host_structure": "fcc", "fault": "intrinsic stacking fault on (1 1 1)", "guest": "Ga on a site of Ru", "series": ["Guests on sites of Ru at the intrinsic stacking fault on (1 1 1) in fcc Ru"], "definition": "A segregation energy is that of the cell with the guest at a site, less that with it at the reference, 12.0 Å from the fault's middle. A negative one means that the fault binds the guest.", "method": "r²SCAN in VASP 6.6.1, with plane waves and PAW, in a fixed periodic cell of 132 sites, in which the faults lie 24 Å apart and the guest 9.3 Å from its images. The learned potential PET-MAD, which knows no charge, relaxed 15 starts, with the guest or its neighbours pushed off each site. r²SCAN relaxed every atom, from each ideal site, with no shake to break a start's symmetry. It took the PAW files Ru and Ga_d, and our own optimiser moved the atoms. Any Bader charges are critic2's, on VASP's grid, and any moments are within the PAW spheres. The plane waves had a cutoff of 350 eV, with Gaussian smearing of 0.2 eV, and energies are taken to zero width. It was relaxed on 4×4×1 k-points, and its energy is on 7×7×2. Each final structure was run with and without spin, on the coarser mesh, and the lower state kept. PBEsol and RPBE repeated the main sites as single points on r²SCAN's structures, at 350 and 350 eV. The structures were scaled by 0.993 for PBEsol and 1.009 for RPBE, which brings the pure host to that functional's own volume. There is no spin–orbit coupling, and no vibration or temperature. Neighbours are listed out to 3.27 Å, or to 1.22 times the nearest one's distance if that is more. The clean fault's and the perfect crystal's values are from smaller cells, with their own meshes and cutoffs.", "known_errors": "No segregation energy has been checked directly. The changes that they imply in an intrinsic fault's energy missed their check against four measured alloys of Cu and Ag, with 5 to 10% of solute: all fell, as measured, but the median error was 75% (8 mJ/m²), and the three of Cu fell too far. Wider or longer cells, or denser k-meshes, moved the energies of ten substitutional solutes in nonmagnetic elemental metals by 0.005 eV (5%) on average, and at most by 0.02. Larger cells weren't tried in compounds. A search with three times the starts and no symmetry changed one of 13 cases drawn at random, none of them an interstitial, by over 0.01 eV. That was Ni in TiN, by 0.06, which can leave its site in several directions. A metal's expansion is an estimate, corrected by the finer mesh's stress and a guessed stiffness, and can differ by 0.05 Å from its relaxed structure's. Any checks and tests that are quoted were made in another program, our DFT code, on like cells. On six nonmagnetic solutes in metals, the two programs' segregation energies differed on average by 0.005 eV (6%) in r²SCAN, and 0.006 (9%) in PBEsol and RPBE.", "doubts": ["Some of these results are doubtful; see the notes after them."], "segregation_energy_on_the_site_nearest_the_fault's_middle_eV": {"r2SCAN": 0.398, "PBEsol": 0.401, "RPBE": 0.394}, "agreement": "The methods agree on the sign. They span 0.007, or 2% of their mean size.", "lowest_site_near_the_fault": {"height_ang": -5.43, "segregation_energy_eV": {"r2SCAN": -0.073, "PBEsol": -0.073, "RPBE": -0.07}}, "sites": [{"height_ang": -1.05, "segregation_energy_eV": {"r2SCAN": 0.398, "PBEsol": 0.401, "RPBE": 0.394}, "r2SCAN": {"without_the_guest": {"stacking": "hexagonal", "neighbours_ang": "3 Ru at 2.614, 3 Ru at 2.658, 6 Ru at 2.677"}, "neighbours_ang": "3 Ru at 2.681, 6 Ru at 2.686, 3 Ru at 2.695", "move_off_the_site_ang": 0.07, "bader_charge_e": 0.4, "segregation_on_the_coarser_mesh_eV": 0.455}}, {"height_ang": -3.22, "segregation_energy_eV": {"r2SCAN": 0.11, "PBEsol": 0.11, "RPBE": 0.106}, "r2SCAN": {"without_the_guest": {"stacking": "cubic", "neighbours_ang": "3 Ru at 2.658, 6 Ru at 2.677, 3 Ru at 2.696"}, "neighbours_ang": "3 Ru at 2.696, 9 Ru at 2.723", "move_off_the_site_ang": 0.06, "bader_charge_e": 0.4, "segregation_on_the_coarser_mesh_eV": 0.183}}, {"height_ang": -5.43, "segregation_energy_eV": {"r2SCAN": -0.073, "PBEsol": -0.073, "RPBE": -0.07}, "r2SCAN": {"without_the_guest": {"stacking": "cubic", "neighbours_ang": "3 Ru at 2.666, 6 Ru at 2.677, 3 Ru at 2.696"}, "neighbours_ang": "6 Ru at 2.721, 3 Ru at 2.726, 3 Ru at 2.734", "move_off_the_site_ang": 0.01, "bader_charge_e": 0.4, "segregation_on_the_coarser_mesh_eV": -0.05}}, {"height_ang": -9.79, "segregation_energy_eV": {"r2SCAN": -0.038}, "r2SCAN": {"without_the_guest": {"stacking": "cubic", "neighbours_ang": "9 Ru at 2.676, 3 Ru at 2.682"}, "neighbours_ang": "6 Ru at 2.721, 6 Ru at 2.728", "move_off_the_site_ang": 0.0, "bader_charge_e": 0.4, "segregation_on_the_coarser_mesh_eV": -0.043}}, {"height_ang": -11.97, "role": "the reference", "stands_at_eV": 0.0, "r2SCAN": {"without_the_guest": {"stacking": "cubic", "neighbours_ang": "12 Ru at 2.676"}, "neighbours_ang": "6 Ru at 2.719, 6 Ru at 2.726", "move_off_the_site_ang": 0.0, "bader_charge_e": 0.4}}], "change_in_the_fault's_energy_for_each_percent_of_those_sites_mJ_per_m2": {"about": "It's an estimate for dilute guests spread at random, with no segregation. One part sums the energies on the 6 atomic planes of Ru nearest the fault, and is uncertain by about 5.9, from the reference alone. The other is from the fault's own stress, as each per cent changes the lattice by +0.031%, taken as alike along all axes.", "r2SCAN": 20.2, "its_parts": {"from_the_sites": 22.4, "from_the_lattice": -2.2}}, "relaxation_volume_at_the_reference_from_the_cell's_pressure_r2SCAN_ang3": 1.3, "clean_fault_r2SCAN": {"energy_mJ_per_m2": -605, "expansion_along_the_normal_ang": -0.1, "volume_for_each_site_ang3": 13.51}, "perfect_crystal_r2SCAN": {"space_group": "Fm-3m (225)", "unstrained_cell_to_which_the_indices_refer": {"a_ang": 3.786, "b_ang": 3.786, "c_ang": 3.786, "alpha": 90.0, "beta": 90.0, "gamma": 90.0}, "bulk_modulus_at_fixed_shape_and_sites_GPa": 333}, "structures_r2SCAN": {"about": "The atoms are those nearest the guest, in Å from it, with z along the fault's normal.", "cell_ang": [[8.031, -4.637, 0.0], [0.0, 9.273, 0.0], [0.0, 0.0, 23.945]], "at_a_height_of_-1.05_ang": ["Ga 0.000 0.000 0.000", "Ru 1.379 0.796 -2.157", "Ru 0.000 -1.592 -2.157", "Ru -1.379 0.796 -2.157", "Ru 1.335 2.330 0.066", "Ru 2.685 -0.009 0.066", "Ru -1.350 -2.321 0.066", "Ru 1.350 -2.321 0.066", "Ru -2.685 -0.009 0.066", "Ru -1.335 2.330 0.066", "Ru 1.333 0.769 2.212", "Ru 0.000 -1.539 2.212", "Ru -1.333 0.769 2.212", "Ru -2.675 -1.544 -2.088", "Ru 2.675 -1.544 -2.088", "Ru 0.000 3.089 -2.088", "Ru -2.676 -1.545 2.178", "Ru 2.676 -1.545 2.178", "Ru 0.000 3.090 2.178", "Ru 0.000 0.000 4.316", "Ru -1.332 -0.769 -4.308", "Ru 0.000 1.538 -4.308", "Ru 1.332 -0.769 -4.308", "Ru 2.680 3.079 -2.097", "Ru 4.007 0.782 -2.097", "Ru -1.326 -3.861 -2.097", "Ru 1.326 -3.861 -2.097", "Ru -4.007 0.782 -2.097", "Ru -2.680 3.079 -2.097", "Ru 1.338 -3.864 2.178"], "at_the_reference": ["Ga 0.000 0.000 0.000", "Ru 1.360 2.355 0.000", "Ru 2.719 0.000 0.000", "Ru -1.360 -2.355 0.000", "Ru 1.360 -2.355 0.000", "Ru -2.719 0.000 0.000", "Ru -1.360 2.355 0.000", "Ru 1.366 0.789 -2.223", "Ru -1.366 -0.789 2.223", "Ru 1.366 -0.789 2.223", "Ru 0.000 -1.577 -2.223", "Ru 0.000 1.577 2.223", "Ru -1.366 0.789 -2.223", "Ru 2.666 1.539 2.174", "Ru -2.666 -1.539 -2.174", "Ru 0.000 -3.078 2.174", "Ru 2.666 -1.539 -2.174", "Ru -2.666 1.539 2.174", "Ru 0.000 3.078 -2.174", "Ru -4.006 -0.778 2.190", "Ru 2.676 3.080 -2.190", "Ru -2.676 -3.080 2.190", "Ru 4.006 0.778 -2.190", "Ru -1.329 -3.858 -2.190", "Ru 2.676 -3.080 2.190", "Ru 1.329 -3.858 -2.190", "Ru 4.006 -0.778 2.190", "Ru -4.006 0.778 -2.190", "Ru -1.329 3.858 2.190", "Ru -2.676 3.080 -2.190"]}, "notes_on_the_results": {"doubts": ["The two farthest sites differ by 0.038 eV, or 10% of the largest energy near the fault, so the reference is that uncertain."]}, "run_times": ["r²SCAN relaxation of the perfect crystal, in VASP (1 atoms): 294 s on 16 vCPUs (AMD EPYC).", "r²SCAN relaxation of a fault, with single points of it and of the perfect crystal, in VASP (11 atoms): 1,839 s on 32 vCPUs (AMD EPYC).", "a search of a guest's sites and forms on the learned potential PET-MAD (132 atoms): 74 s on 16 vCPUs (AMD EPYC).", "r²SCAN runs of the wide cell without a guest, in VASP, 2 runs (132 atoms): 3,657 to 8,462 s each on 32 vCPUs (AMD EPYC).", "r²SCAN relaxation and single point of a guest at one site, in VASP, 5 runs (132 atoms): 9,067 to 17,671 s each on 32 vCPUs (AMD EPYC, Intel Xeon).", "PBEsol search for the perfect crystal's volume, in VASP (1 atoms): 49 s on 16 vCPUs (AMD EPYC).", "PBEsol single points on r²SCAN's structures, in VASP, 4 runs (132 atoms): 2,485 to 3,093 s each on 32 vCPUs (AMD EPYC, Intel Xeon).", "RPBE search for the perfect crystal's volume, in VASP (1 atoms): 65 s on 16 vCPUs (AMD EPYC).", "RPBE single points on r²SCAN's structures, in VASP, 4 runs (132 atoms): 3,226 to 4,554 s each on 32 vCPUs (AMD EPYC)."]}